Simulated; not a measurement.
{"formula": "La4Rh2In5", "space_group": "P2/m", "property": "orbital make-up of the electronic states", "method": {"name": "r²SCAN, with Löwdin's projections of the states", "program": "our DFT code", "known_error": "In our tests on 61 crystals, our DFT code and VASP agreed within 0.05 eV on a centre and 1 point on a share nine times in ten, but another choice of orbitals often changes a share by 10 to 60% of itself, and typically moves a centre by 0.1 eV, or by 0.3 for an early metal's d and 0.7 for a metal's p."}, "notes": ["Our DFT code projects the states on free atoms' orbitals, made orthogonal by Löwdin's method, and our own script averages over energy, so counts and shares are approximate.", "A shell's centre is the mean energy of the middle 80% of its filled states, over all its element's atoms, and its marks are the means around their 10% and 90% points. Its count includes its share of the bonds, so a formally empty shell has one too.", "Energies are from the Fermi level, and states are counted down to −12 eV, or −17 for La 5d, In 5s and In 5p. A shell may have gaps between its marks, so its centre is a mean and needn't be a level. Weight in a distant band can pull a mark far out, and the centre too.", "Densities of states are of both spins, and are converged to about 5%, except beside narrow peaks and in dips. Those at the Fermi level are averaged over about 0.1 eV, so beside a steep edge they take in its tail.", "The rest of the states lies in shells that aren't named, such as most elements' outer s, or in no orbital, as between the atoms. Most metals' empty p shells aren't projected on, so their neighbours' counts and shares take in part of that weight.", "The d shell of La is wide enough to take in part of the neighbours' states, so its weight in the filled states and at the Fermi level can be too high.", "The f shell of La is empty in the free atom, so its count is mixed in from other states, and its weight in the filled states and at the Fermi level depends much on the projection.", "These states are calculated without spin–orbit coupling, which would split In 5p."], "structure": {"cell": {"a": 7.917, "b": 3.862, "c": 9.802, "beta": 93.98}, "sites": [["La", "2m", 0.2783, 0, 0.5544], ["La", "2m", 0.3295, 0, 0.1498], ["Rh", "2n", 0.4192, 0.5, 0.3542], ["In", "1b", 0, 0.5, 0], ["In", "2n", 0.0463, 0.5, 0.3195], ["In", "2n", 0.3143, 0.5, 0.8443]], "relaxed_in": "r²SCAN", "starting_structure": "a calculated one from the Alexandria database"}, "values": {"filled_shells": {"La 5d": {"electrons_per_atom": 2.1, "centre_eV": -2.15, "lower_mark_eV": -5.1, "upper_mark_eV": -0.4}, "La 4f": {"electrons_per_atom": 0.2, "centre_eV": -1.58, "lower_mark_eV": -3.4, "upper_mark_eV": -0.2}, "Rh 4d": {"electrons_per_atom": 8.4, "centre_eV": -2.39, "lower_mark_eV": -3.2, "upper_mark_eV": -1.3}, "In 5s": {"electrons_per_atom": 1.2, "centre_eV": -5.29, "lower_mark_eV": -7.1, "upper_mark_eV": -2.2}, "In 5p": {"electrons_per_atom": 1.9, "centre_eV": -1.96, "lower_mark_eV": -5.6, "upper_mark_eV": -0.3}}, "states_at_the_fermi_level_per_eV_per_atom": 0.59, "mean_states_per_eV_per_atom_in_ranges_from_the_fermi_level": {"−1.5 to 0 eV": 0.67, "−0.3 to 0 eV": 0.64, "0 to 0.3 eV": 0.59, "0 to 1.5 eV": 0.62}, "shares_at_the_fermi_level_percent": {"In 5p": 39, "La 5d": 36, "Rh 4d": 9, "La 4f": 5, "In 5s": 4, "the rest": 7}, "states_at_the_fermi_level_per_eV_per_atom_of_its_element": {"La 5d": 0.59, "La 4f": 0.087, "Rh 4d": 0.28, "In 5s": 0.047, "In 5p": 0.51}}, "ground_state": {"method": "r²SCAN", "program": "our DFT code", "energy_above_hull_meV_per_atom": 79, "magnetic_order": "none"}, "notes_on_the_results": {"notes": ["Within 1.5 eV of the Fermi level the density of states, per eV and atom and averaged over about 0.1 eV, is highest (0.78) at −1.00 eV. Within 1.5 eV of the Fermi level it is lowest (0.52) at +1.05 eV."]}, "run_times": {"this_property": ["Our DFT code, r²SCAN single point with density of states (11 atoms, 180 k-points, 1,071-point k-mesh for the density of states): 51 s on 16 vCPUs (AMD EPYC)."]}}